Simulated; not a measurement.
{"formula": "VTeS", "space_group": "C2/m", "property": "altermagnetism and spin splitting", "method": {"name": "r²SCAN+rVV10", "program": "dft", "known_error": "Its classing of a given order agreed with a second analysis for all 137 antiferromagnets in our tests, so it is as sure as the calculated order and structure."}, "notes": ["The values leave out spin–orbit coupling.", "The remaining notes are on the crystal's structure and ground state.", "Without a U, r²SCAN+rVV10 can turn an insulating sulfide or selenide with moments into a metal, as r²SCAN did GaV₄S₈ in our tests, though most such metals had no gap in HSE06 either.", "r²SCAN+rVV10 can give a metal moments that are too large, or that the real one lacks, and can choose the wrong order."], "caution": "The crystal's structure or ground state is in some doubt; see the notes after the results.", "structure": {"cell": {"a": 13.673, "b": 3.306, "c": 6.395, "beta": 115.67}, "sites": [["V", "4i", 0.2454, 0, 0.1932], ["Te", "4i", 0.123, 0, 0.4496], ["S", "4i", 0.3709, 0, 0.0377]], "relaxed_in": "r²SCAN+rVV10", "starting_structure": "a calculated one from the Alexandria database"}, "values": {"is_altermagnet": false, "largest_spin_moment_within_a_sphere_μB": 1.33}, "ground_state": {"method": "r²SCAN+rVV10", "program": "dft", "energy_above_hull_meV_per_atom": 105, "magnetic_order": "antiferromagnetic", "kind_of_order_is_decided_in_this_method": false}, "notes_on_the_results": {"notes": ["In the calculated order, spins are parallel out to 5.57 Å, and opposed in all of the V–V pairs at 6.06 Å and in none at 6.29 Å. The real crystal's pattern can be another.", "It isn't an altermagnet, since a translation takes one spin's atoms to the other's, which makes the two spins' bands the same at every k-point. None of the orders that were searched is one.", "The remaining notes are on the crystal's structure and ground state.", "The magnetic order is undecided, since the lowest states are too close to rank with confidence."]}}